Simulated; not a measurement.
{"formula": "NbSiO4", "space_group": "I4_1/amd", "property": "Raman spectrum", "method": {"name": "harmonic modes at Γ, from force constants by displacements in r²SCAN", "program": "The DFT code, with our own scripts for the modes and their symmetries", "known_error": "In our tests on 11 magnets with a gap, ten of them with a U, half of 62 measured Raman lines were met within 1.2%, and nine in ten within 3.8%."}, "notes": ["Only a few kinds of bond are examined in naming a mode's motion, so it may also stretch others.", "Scattering by magnons is left out.", "The remaining notes are on the crystal's structure and ground state.", "r²SCAN can choose the wrong magnetic order, or give one to a crystal that really has none."], "caution": "The crystal's structure or ground state is in some doubt; see the notes after the results.", "values": {"lines_allowed_by_symmetry": 12, "strongest_line_cm-1": null, "strongest_line_percent_of_area": null, "strongest_line_efficiency_1e-9_per_cm_per_sr": null, "total_efficiency_1e-9_per_cm_per_sr": null, "lines": [{"frequency_cm-1": 206, "symmetry": "B2g", "kinetic_energy_and_motion": "O 100%; bends SiO₄ groups"}, {"frequency_cm-1": 211, "symmetry": "Eg", "kinetic_energy_and_motion": "O 54%, Si 24%, Nb 22%; shifts SiO₄ groups"}, {"frequency_cm-1": 232, "symmetry": "B1g", "kinetic_energy_and_motion": "Nb 93%"}, {"frequency_cm-1": 238, "symmetry": "Eg", "kinetic_energy_and_motion": "O 62%, Nb 33%; turns SiO₄ groups"}, {"frequency_cm-1": 327, "symmetry": "Eg", "kinetic_energy_and_motion": "O 45%, Nb 42%; stretches Nb–O"}, {"frequency_cm-1": 421, "symmetry": "B1g", "kinetic_energy_and_motion": "O 68%, Si 26%; shifts SiO₄ groups"}, {"frequency_cm-1": 496, "symmetry": "A1g", "kinetic_energy_and_motion": "O 100%; bends SiO₄ groups"}, {"frequency_cm-1": 537, "symmetry": "Eg", "kinetic_energy_and_motion": "O 70%, Si 26%; bends SiO₄ groups"}, {"frequency_cm-1": 632, "symmetry": "B1g", "kinetic_energy_and_motion": "O 64%, Si 35%; bends SiO₄ groups"}, {"frequency_cm-1": 942, "symmetry": "Eg", "kinetic_energy_and_motion": "O 68%, Si 32%; stretches Si–O antisymmetrically"}, {"frequency_cm-1": 983, "symmetry": "A1g", "kinetic_energy_and_motion": "O 100%; stretches Si–O symmetrically"}, {"frequency_cm-1": 1064, "symmetry": "B1g", "kinetic_energy_and_motion": "O 66%, Si 34%; stretches Si–O antisymmetrically"}], "optical_modes_by_where_symmetry_allows_them": {"Raman": "2A1g + 4B1g + B2g + 5Eg", "infrared": "3A2u + 4Eu", "neither Raman nor infrared": "A1u + A2g + B1u + 2B2u"}}, "structure": {"origin_choice": 2, "cell": {"a": 6.612, "c": 5.861}, "sites": [["Nb", "4a", 0, 0.75, 0.125], ["Si", "4b", 0, 0.25, 0.375], ["O", "16h", 0, 0.0702, 0.1876]], "relaxed_in": "r²SCAN", "starting_structure": "a calculated one from the Alexandria database"}, "ground_state": {"method": "r²SCAN", "program": "dft", "energy_above_hull_meV_per_atom": 101, "magnetic_order": "antiferromagnetic"}, "notes_on_the_results": {"notes": ["The lines' areas aren't calculated. The DFT code gives a magnet's only in a GGA, and in PBEsol without a U this one has no gap, or almost none.", "A separate calculation of its harmonic spectrum, by frozen waves, found no imaginary mode at its own wavevectors.", "The remaining notes are on the crystal's structure and ground state.", "Without a U, the gap in r²SCAN of a compound with moments on an open d shell can be several times too narrow."]}, "run_times": {"this_property": ["r²SCAN finite-difference Γ-point phonons with their ground state (12 atoms, 192 k-points, spin-polarised): 10 min on 4 vCPUs (Intel Xeon Platinum 8488C).", "PBEsol single point (12 atoms, 4×4×4 k-mesh, spin-polarised): 6 s on 4 vCPUs (Intel Xeon).", "Together these used 40 vCPU-minutes."]}}